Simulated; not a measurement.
{"formula": "Y4Fe3IrSi4", "space_group": "P-4m2", "property": "magnetic ground state among collinear orders", "method": {"name": "r²SCAN", "program": "dft", "known_error": "On metals of V to Ni other than oxides and halides in our tests, it told rightly whether a magnet has a net moment or is an antiferromagnet in 82 of 96, made strong magnets' net moments 14% too large on average, and gave moments to 13 of 22 that have no magnetic order. Its competing phases and elements may have used any of our builds. Put on one zero, their energies agreed within 0.13 meV per atom in nine of ten, but about one magnetic run in fifty ended in another state."}, "notes": ["The moments are spins alone, and a site's is that within a sphere whose radius is about 0.4 of its atom's shortest bond.", "A label such as Y1 counts that element's sites, in the structure's order.", "The values with spin–orbit coupling rest on a further run, with no atom moved and the spins started along c. All the others leave it out.", "The polarisation is averaged over about 0.1 eV.", "Moments that are too large can reverse the polarisation's sign, as they do in iron.", "r²SCAN puts the magnetic metals Cr, Fe and Co too low in energy beside many of their compounds, so one that has been made can seem unstable, most of all where that element is among its competing phases.", "In our tests r²SCAN made most magnetic metals' net moments too large, a few by over half. A weak moment can be several times too large, and even a large one may not be real."], "caution": "Some of these results are doubtful; see the notes after them.", "structure": {"cell": {"a": 4.041, "c": 13.435}, "sites": [["Y", "2g", 0, 0.5, 0.164], ["Y", "2g", 0, 0.5, 0.6613], ["Fe", "1a", 0, 0, 0], ["Fe", "1b", 0.5, 0.5, 0], ["Fe", "1c", 0.5, 0.5, 0.5], ["Ir", "1d", 0, 0, 0.5], ["Si", "2g", 0, 0.5, 0.4056], ["Si", "2g", 0, 0.5, 0.9007]], "relaxed_in": "r²SCAN", "starting_structure": "a calculated one, made by putting other elements into a structure from the Materials Project or the Crystallography Open Database and relaxing it with the learned potential PET-OMat"}, "values": {"magnetic_order": "ferrimagnetic", "kind_of_order_is_decided_in_this_method": true, "net_moment_μB_per_formula_unit": 0.46, "magnetisation_T": 0.024, "site_moments_μB": {"Y1": 0.06, "Y2": 0.05, "Fe1": [2.46, -2.42], "Fe2": [2.45, -2.45], "Fe3": -0.24, "Ir": 0.04}, "spin_polarisation_at_fermi_level_percent": 34, "with_spin_orbit": {"sizes_of_spin_moments_μB": {"Fe": {"from": 0.25, "to": 2.46}}, "net_spin_moment_μB_per_formula_unit": 0.71}, "without_it_on_the_same_k_points": {"sizes_of_spin_moments_μB": {"Fe": {"from": 0.25, "to": 2.46}}, "net_spin_moment_μB_per_formula_unit": 0.71}, "list_of_orders": [{"order": "spins opposed in half of the Fe1–Fe2 pairs at 2.86 Å, all of the Fe1–Fe1 pairs at 4.04 Å and none at 13.43 Å", "energy_meV_per_magnetic_atom": -141}, {"order": "the ground state's order (spins opposed in half of the Fe1–Fe2 pairs at 2.86 Å, all of the Fe1–Fe1 pairs at 4.04 Å and all at 13.43 Å)", "energy_meV_per_magnetic_atom": -141}, {"order": "spins opposed in all of the Fe1–Fe2 pairs at 2.86 Å, none of the Fe1–Fe1 pairs at 4.04 Å and none at 13.43 Å", "energy_meV_per_magnetic_atom": -106}, {"order": "parallel spins", "energy_meV_per_magnetic_atom": 0}]}, "ground_state": {"method": "r²SCAN", "program": "dft", "energy_above_hull_meV_per_atom": 69}, "notes_on_the_results": {"notes": ["By their coarse meshes of k-points, the list's energies can be several meV off.", "Spins are opposed in half of the Fe1–Fe2 pairs at 2.86 Å and in all of the Fe1–Fe1 pairs at 4.04 Å.", "This is the lowest state found from 21 collinear starts. The list's distances and energies, per magnetic atom, are from rougher runs with fewer k-points, on one structure close to the final one. With the two compared states relaxed and with the full k-points, this state lies 20 meV per magnetic atom below parallel spins. The order that is lowest in the list ends 4.9 meV per magnetic atom above this one. The list leaves out further states, from −86 up. The atoms that count as magnetic here are 2/3 of the Fe.", "In its magnetic order, a distortion strains the crystal by up to 0.5%, which is averaged out in the structure that is given."]}}